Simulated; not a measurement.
{"formula": "Mg2ZnN2", "space_group": "C2/m", "property": "Seebeck coefficient against doping and temperature", "of": {"carriers": "holes"}, "method": {"name": "Boltzmann equation at a constant relaxation time, on HSE06's bands with spin–orbit coupling, as our own script fitted them to its levels and r²SCAN's", "program": "The DFT code and BoltzTraP2 26.3.1", "known_error": "In our only tests with gaps over 1 eV in r²SCAN, on three oxides and TiCoSb, whose gaps reach 2.2 eV, it fell short of all 14 measured coefficients, typically by a third."}, "notes": ["BoltzTraP2 interpolated the bands from 444 k-points that symmetry leaves distinct, and misses further points near the edges by about 1 meV.", "Each mass is that of one parabolic band with as many holes and the same conductivity or Seebeck coefficient.", "The values without an axis are for grains of all orientations side by side. In so low a symmetry the axes are the conductivity's principal ones, which are found anew at each doping and temperature.", "While one sign of carrier conducts, the coefficient depends on how the relaxation time changes with energy, and not on its length. The second set of values has scattering in proportion to the density of states, which in doped crystals missed measurements by more, nearly always falling short, and sometimes had the wrong sign.", "Doping only moves the Fermi level in the static crystal's bands, which is crude at 10²¹ per cm³. Phonon drag and polarons are left out, and whether the crystal can be so doped or so heated isn't calculated."], "caution": "Some of these results are doubtful; see the notes after them.", "values": {"net_doping_per_cm3": [1e+18, 1e+19, 1e+20, 1e+21], "seebeck_coefficient_microvolt_per_K": {"300 K": [750, 551, 354, 168], "600 K": [810, 611, 413, 214], "900 K": [828, 629, 431, 230]}, "seebeck_coefficient_with_scattering_by_density_of_states_microvolt_per_K": {"300 K": [686, 488, 293, 127], "600 K": [798, 600, 402, 215], "900 K": [801, 643, 445, 250]}, "seebeck_coefficient_by_axis_microvolt_per_K": {"best conducting": {"300 K": [742, 543, 346, 161], "600 K": [807, 608, 410, 213], "900 K": [828, 630, 431, 231]}, "second": {"300 K": [771, 572, 375, 184], "600 K": [818, 620, 421, 220], "900 K": [830, 632, 434, 231]}, "third": {"300 K": [742, 544, 347, 158], "600 K": [799, 601, 402, 204], "900 K": [818, 620, 422, 221]}}, "conductivity_over_relaxation_time_1e18_per_ohm_m_s": {"300 K": [0.015, 0.15, 1.5, 14], "600 K": [0.011, 0.11, 1.1, 10], "900 K": [0.0091, 0.091, 0.9, 8.6]}, "conductivity_over_relaxation_time_by_axis_1e18_per_ohm_m_s": {"best conducting": {"300 K": [0.027, 0.27, 2.7, 23], "600 K": [0.019, 0.19, 1.9, 18], "900 K": [0.015, 0.15, 1.5, 14]}, "second": {"300 K": [0.013, 0.13, 1.3, 12], "600 K": [0.01, 0.1, 1.0, 10], "900 K": [0.0087, 0.087, 0.87, 8.3]}, "third": {"300 K": [0.0061, 0.061, 0.6, 5.3], "600 K": [0.0042, 0.042, 0.41, 3.8], "900 K": [0.0032, 0.032, 0.32, 3.0]}}, "fermi_level_below_the_valence_band_top_eV": {"300 K": [-0.16, -0.1, -0.04, 0.03], "600 K": [-0.38, -0.26, -0.14, -0.02], "900 K": [-0.62, -0.44, -0.26, -0.07]}, "conductivity_mass_in_electron_masses": {"300 K": [1.9, 1.9, 1.9, 2.1], "600 K": [2.5, 2.5, 2.5, 2.7], "900 K": [3.1, 3.1, 3.1, 3.3]}, "seebeck_mass_in_electron_masses": {"300 K": [7.3, 7.3, 7.3, 7.2], "600 K": [5.8, 5.8, 5.7, 5.4], "900 K": [4.4, 4.4, 4.4, 4.1]}, "highest_power_factor_over_relaxation_time_1e10_W_per_m_K2_s": {"300 K": 38, "600 K": 48, "900 K": 45}, "doping_at_that_power_factor_per_cm3": {"300 K": 1e+21, "600 K": 1e+21, "900 K": 1e+21}, "seebeck_coefficient_at_that_power_factor_microvolt_per_K": {"300 K": 170, "600 K": 214, "900 K": 230}, "gap_of_these_bands_eV": 1.71}, "structure": {"cell": {"a": 11.135, "b": 3.872, "c": 7.379, "beta": 123.53}, "sites": [["Mg", "4i", 0.0535, 0, 0.2299], ["Mg", "4i", 0.3368, 0, 0.999], ["Zn", "4i", 0.3595, 0, 0.3826], ["N", "4i", 0.18, 0, 0.0995], ["N", "4i", 0.476, 0, 0.6911]], "relaxed_in": "r²SCAN", "starting_structure": "a calculated one from the Alexandria database"}, "ground_state": {"method": "r²SCAN", "program": "dft", "energy_above_hull_meV_per_atom": 67, "magnetic_order": "none"}, "notes_on_the_results": {"notes": ["The bands are r²SCAN's, corrected by a fit to HSE06's own levels at 53 k-points. Near the edges the fit misses a point that is left out of it by about 2 meV, on average.", "The bands have a gap of 1.71 eV, against a gap of 1.06 eV in r²SCAN with spin–orbit coupling.", "Within 0.3 eV of their top, the valence bands have maxima at a point near k = (0.27, 0.34, −0.39) (4 valleys), at Γ (one valley) and at a point near k = (1, 0.31, 0) (2 valleys, 0.01 eV lower). Here k is in the reciprocal axes of the conventional cell. Valleys with a barrier of under 15 meV between them count as one.", "At 900 K and light doping, the undoped crystal's own electrons and holes shrink the second set's values, which then hang on the gap.", "The highest power factor is sought among the dopings of 10¹⁷ to 10²¹ per cm³ that give the coefficient the carriers' own sign, and leave the Fermi level within 0.5 eV of the gap. At 600 and 900 K it is still rising at one of those limits.", "The remaining notes are on the crystal's structure and ground state.", "The crystal lies 67 meV per atom above another structure of this formula, one from our own calculations in space group I4/mmm.", "At its size, the gap in r²SCAN is typically 20 to 40% too narrow, by our tests, and can be under half the real one."]}, "run_times": {"this_property": ["r²SCAN+SOC single point with band energies, 7 runs (10 atoms, 72 k-points): from 6 s (bands at 5 k-points) to 19 s (bands at 151 k-points) on 16 vCPUs (AMD EPYC), summing to 85 s.", "Gaussian-process model of a hybrid's correction to the bands, 3 runs: 1 s each on 4 vCPUs (AMD EPYC), summing to 3 s.", "HSE06+SOC single point with band energies, 2 runs (10 atoms, 36 k-points, light settings): 50 s (bands at 18 k-points) and 51 s (bands at 22 k-points) on 16 vCPUs (AMD EPYC).", "BoltzTraP2, band interpolation and Boltzmann transport (10 atoms, 5 bands, 444 irreducible k-points): 7 s on 4 vCPUs (AMD EPYC).", "BoltzTraP2, band interpolation and search for valleys (10 atoms, 5 bands, 444 irreducible k-points): 5 s on 4 vCPUs (AMD EPYC).", "Together these used 51 vCPU-minutes."]}}